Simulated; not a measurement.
{"material": "Pt2CdZn", "structure_type": "space group P4/mmm", "space_group": "P4/mmm (123)", "method": "Plane-wave PAW DFT, on a perfect, fully ordered crystal. r²SCAN, PBEsol and RPBE each relaxed it at 0 K within its space group, and searched its primitive cell for a lower electronic or magnetic state. Each keeps its own lattice. The main method is r²SCAN, whose lattice and moments any further method takes, with no such search. Spin–orbit coupling is left out unless it's named. Each film or square line is a flawless single crystal at 295 K, with the bulk's bands, and with walls that are assumed to scatter every electron diffusely. Grain boundaries, liners, surface states and confinement are left out, so the narrowest widths only show that model's limit. It's solved in the relaxation-time approximation, in which each state takes the transport time of the nearest patch of the Fermi surface in the bulk's full Boltzmann solution for scattering by phonons. A mean is over 192 evenly spread orientations, as for long grains in series.", "lab_check": "This model passed its lab check on elemental metals' films. With diffuse faces the main method differed from 16 measured rises in resistivity of thin single-crystal films, of 6 elemental metals and nearly all from one laboratory, by 39% on average (12 too low), where our limit for passing is 50%, and gave about half of the one magnet's. It differed from 12 less certain values by a factor of 1.5 on average. An earlier study of this model missed a stricter limit on more films. Lines are unchecked. No compound has a firm check.", "conventional_cell_by_method": {"r²SCAN": {"a_A": 2.9251, "c_A": 7.2689}, "PBEsol": {"a_A": 2.9024, "c_A": 7.249}, "RPBE": {"a_A": 2.9765, "c_A": 7.4216}}, "primitive_cell_in_r²SCAN": {"vectors_A": [[2.9251, 0.0, 0.0], [0.0, 2.9251, 0.0], [0.0, 0.0, 7.2689]], "fractional_sites": [["Pt", 0.0, 0.0, 0.2756], ["Pt", 0.0, 0.0, 0.7244], ["Cd", 0.5, 0.5, 0.0], ["Zn", 0.5, 0.5, 0.5]]}, "largest_difference_from_a_fuller_solution_on_the_Cartesian_axes_at_5_to_20_nm_percent": {"r²SCAN": 0.4, "PBEsol": 0.6, "RPBE": 0.5, "r²SCAN with spin–orbit coupling": 0.2}, "widths_nm": [2, 3, 4, 5, 7, 10, 15, 20, 30, 50], "mean_resistivity_uohm_cm": {"r²SCAN": {"bulk": 3.47, "film": [24.5, 18.4, 15.2, 13.2, 10.7, 8.78, 7.15, 6.28, 5.37, 4.59], "line": [58.2, 40.4, 31.3, 25.9, 19.6, 14.9, 11.1, 9.2, 7.26, 5.69]}, "PBEsol": {"bulk": 3.3, "film": [23.8, 17.9, 14.8, 12.8, 10.4, 8.49, 6.9, 6.05, 5.16, 4.4], "line": [57.0, 39.5, 30.6, 25.3, 19.1, 14.5, 10.8, 8.91, 7.02, 5.48]}, "RPBE": {"bulk": 4.18, "film": [26.7, 20.2, 16.8, 14.6, 11.9, 9.83, 8.08, 7.15, 6.17, 5.35], "line": [61.7, 42.9, 33.5, 27.8, 21.2, 16.1, 12.2, 10.2, 8.13, 6.49]}, "r²SCAN with spin–orbit coupling": {"bulk": 3.96, "film": [26.1, 19.7, 16.3, 14.2, 11.6, 9.52, 7.8, 6.89, 5.92, 5.12], "line": [60.8, 42.3, 32.9, 27.3, 20.7, 15.8, 11.9, 9.88, 7.87, 6.25]}}, "least_and_most_of_the_orientations_tried_in_r²SCAN_uohm_cm": {"film": {"5 nm": [8.25, 22.0], "10 nm": [5.99, 13.2], "20 nm": [4.58, 8.49]}, "line": {"5 nm": [16.2, 36.3], "10 nm": [10.3, 20.4], "20 nm": [6.99, 12.1]}}, "by_top_face_in_r²SCAN_uohm_cm": {"(001), with the current along [100]": {"film": {"5 nm": 19.6, "10 nm": 12.4, "20 nm": 8.25}, "line": {"5 nm": 36.3, "10 nm": 20.4, "20 nm": 12.1}}, "(001), with the current at right angles to [100]": {"film": {"5 nm": 19.6, "10 nm": 12.4, "20 nm": 8.25}, "line": {"5 nm": 36.3, "10 nm": 20.4, "20 nm": 12.1}}, "(100), with the current along [010]": {"film": {"5 nm": 22.0, "10 nm": 13.2, "20 nm": 8.49}, "line": {"5 nm": 36.3, "10 nm": 20.4, "20 nm": 12.1}}, "(100), with the current at right angles to [010]": {"film": {"5 nm": 13.5, "10 nm": 8.35, "20 nm": 5.54}, "line": {"5 nm": 22.8, "10 nm": 12.8, "20 nm": 7.73}}, "(110), with the current along [1-10]": {"film": {"5 nm": 10.9, "10 nm": 7.72, "20 nm": 5.88}, "line": {"5 nm": 29.8, "10 nm": 16.9, "20 nm": 10.3}}, "(110), with the current at right angles to [1-10]": {"film": {"5 nm": 8.25, "10 nm": 5.99, "20 nm": 4.58}, "line": {"5 nm": 22.5, "10 nm": 12.6, "20 nm": 7.57}}, "(101), with the current along [010]": {"film": {"5 nm": 17.4, "10 nm": 11.2, "20 nm": 7.73}, "line": {"5 nm": 36.3, "10 nm": 20.3, "20 nm": 12.1}}, "(101), with the current at right angles to [010]": {"film": {"5 nm": 8.68, "10 nm": 6.14, "20 nm": 4.67}, "line": {"5 nm": 22.2, "10 nm": 12.6, "20 nm": 7.69}}, "(111), with the current along [1-10]": {"film": {"5 nm": 12.7, "10 nm": 8.58, "20 nm": 6.26}, "line": {"5 nm": 29.9, "10 nm": 17.0, "20 nm": 10.4}}, "(111), with the current at right angles to [1-10]": {"film": {"5 nm": 11.2, "10 nm": 7.32, "20 nm": 5.13}, "line": {"5 nm": 21.3, "10 nm": 12.1, "20 nm": 7.45}}}, "mean_resistivity_of_a_10_nm_line": {"range_across_methods_as_percent_of_their_mean": 11.0, "over_copper's_in_the_same_functional": {"r²SCAN": 1.83, "PBEsol": 1.8, "RPBE": 1.86, "r²SCAN with spin–orbit coupling": 1.94}}, "mean_resistivity_of_a_5_nm_line": {"range_across_methods_as_percent_of_their_mean": 9.3, "over_copper's_in_the_same_functional": {"r²SCAN": 1.79, "PBEsol": 1.76, "RPBE": 1.8, "r²SCAN with spin–orbit coupling": 1.88}}, "run_times": ["r²SCAN relaxation of the crystal, with a search for lower electronic states, in the DFT code (4 atoms): 154 s on 32 vCPUs (Intel Xeon).", "PBEsol relaxation of the crystal, with a search for lower electronic states, in the DFT code (4 atoms): 82 s on 32 vCPUs (Intel Xeon).", "RPBE relaxation of the crystal, with a search for lower electronic states, in the DFT code (4 atoms): 29 s on 32 vCPUs (AMD EPYC).", "r²SCAN phonons and phonon-limited resistivity, in the DFT code (4 atoms): 437 s on 32 vCPUs (AMD EPYC).", "PBEsol phonons and phonon-limited resistivity, in the DFT code (4 atoms): 231 s on 32 vCPUs (AMD EPYC).", "RPBE phonons and phonon-limited resistivity, in the DFT code (4 atoms): 202 s on 32 vCPUs (AMD EPYC).", "r²SCAN with spin–orbit coupling phonons and phonon-limited resistivity, in the DFT code (4 atoms): 2,472 s on 32 vCPUs (AMD EPYC)."]}